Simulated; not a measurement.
{"formula": "CsOs(PO4)2", "space_group": "P-3", "property": "Bader charges", "method": {"name": "r²SCAN, with Bader's analysis of the density", "program": "our DFT code", "known_error": "In our tests on over 100 crystals, our DFT code's and VASP's mean charges of an element differed by 0.01 e in the median, and by about 0.3 e at most, in perchlorates, where our DFT code's match a calculation with all the electrons."}, "notes": ["Sites are numbered by element in the order of the structure's list, and are given only where an element's atoms differ by 0.05 e or more.", "A Bader charge is not an oxidation state: in a salt it's usually smaller, and in an alloy it also counts how the atoms share the space.", "Our own script averages the atoms' charges, and gives any maximum of the density on a bond between two like atoms of a non-metal or metalloid to those atoms.", "The values leave out spin–orbit coupling.", "The remaining notes are on the crystal's structure and ground state.", "With spin–orbit coupling a gap in r²SCAN is usually too narrow, so it needn't be nearer the real one than the gap without.", "The magnetic orders were compared without spin–orbit coupling, which is strong on Os, and can change which is lowest.", "r²SCAN can choose the wrong magnetic order, or give one to a crystal that really has none."], "caution": "The crystal's structure or ground state is in some doubt; see the notes after the results.", "structure": {"cell": {"a": 4.87, "c": 9.174}, "sites": [["Cs", "1a", 0, 0, 0], ["Os", "1b", 0, 0, 0.5], ["P", "2d", "1/3", "2/3", 0.3138], ["O", "2d", "1/3", "2/3", 0.1524], ["O", "6g", 0.0598, 0.3491, 0.3763]], "relaxed_in": "r²SCAN", "starting_structure": "a calculated one, made by putting other elements into a structure from the Materials Project or the Crystallography Open Database and relaxing it with the learned potential PET-OMat"}, "values": {"mean_charges_e": {"Cs": 0.92, "Os": 2.54, "P": 3.87, "O": -1.4}, "charges_of_unlike_sites_e": {"O1": -1.53, "O2": -1.36}, "mean_basin_volumes_Å3": {"Cs": 37.4, "Os": 10.5, "P": 2.9, "O": 15.8}}, "ground_state": {"method": "r²SCAN", "program": "our DFT code", "energy_above_hull_meV_per_atom": 0, "magnetic_order": "antiferromagnetic"}, "notes_on_the_results": {"notes": ["The basins leave out 4% of the cell, where the density is under 0.001 electrons per bohr³.", "The remaining notes are on the crystal's structure and ground state.", "A non-collinear magnetic order, of which none was calculated, is likely to be lower.", "In its magnetic order, a distortion shifts atoms by up to 0.01 Å, which is averaged out in the structure that is given.", "Without a U, the gap in r²SCAN of a compound with moments on an open d shell can be several times too narrow."]}, "run_times": {"this_property": ["Our DFT code, r²SCAN single point with Bader charges (24 atoms, 128 k-points, spin-polarised): 21 s on 16 vCPUs (AMD EPYC)."]}}